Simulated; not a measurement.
{"formula": "Ca4RhAu2", "space_group": "R-3m", "property": "Bader charges", "method": {"name": "r²SCAN, with Bader's analysis of the density", "program": "our DFT code", "known_error": "In our tests on over 100 crystals, our DFT code's and VASP's mean charges of an element differed by 0.01 e in the median, and by about 0.3 e at most, in perchlorates, where our DFT code's match a calculation with all the electrons."}, "notes": ["A Bader charge is not an oxidation state: in a salt it's usually smaller, and in an alloy it also counts how the atoms share the space.", "Our own script averages the atoms' charges, and gives any maximum of the density on a bond between two like atoms of a non-metal or metalloid to those atoms.", "Electrons between the atoms, as in an electride, count as an atom's unless the density has a maximum there.", "The values leave out spin–orbit coupling."], "values": {"mean_charges_e": {"Ca": 1.32, "Rh": -1.52, "Au": -1.87}, "mean_basin_volumes_Å3": {"Ca": 15.2, "Rh": 30.3, "Au": 43.2}}, "structure": {"cell": {"a": 4.996, "c": 24.63}, "sites": [["Ca", "6c", 0, 0, 0.1219], ["Ca", "6c", 0, 0, 0.372], ["Rh", "3a", 0, 0, 0], ["Au", "6c", 0, 0, 0.2499]], "relaxed_in": "r²SCAN", "starting_structure": "a calculated one from the Alexandria database"}, "ground_state": {"method": "r²SCAN", "program": "our DFT code", "energy_above_hull_meV_per_atom": 40, "magnetic_order": "none"}, "run_times": {"this_property": ["Our DFT code, r²SCAN single point with Bader charges (7 atoms, 500 k-points): 17 s on 4 vCPUs (AMD EPYC)."]}}